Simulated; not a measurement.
{"property": "hyperfine couplings of a paramagnetic defect, as ESR and ENDOR would see them", "host": "β-Ga₂O₃", "formula": "Ga2O3", "defect": "Fe on a site of Ga next to Li on a site of Ga", "symbol": "Fe_Ga–Li_Ga", "charge": 0, "spin_S": "5/2", "lies_on": "site 1 of Ga's 2 kinds (4 O at a mean 1.84 Å in the crystal) and site 2 of Ga's 2 kinds (6 O at a mean 2.00 Å in the crystal)", "method": "Every coupling is calculated by DFT, and not measured, in the plane-wave PAW program VASP 6.6.1 (a patched build), with the tensors as in Szász, Hornos, Marsman and Gali (Phys. Rev. B 88, 075202). Each is under its method's name: the screened hybrid HSE06; DD-PBE0, an unscreened hybrid with a share of 1/ε∞ = 0.265 of exact exchange (with ε∞ from r²SCAN in our DFT code); the meta-GGA r²SCAN; or the GGA PBEsol. With less exact exchange a trapped carrier tends to spread further. The cell has 170 sites, on r²SCAN's lattice from our DFT code, with the Γ point alone, a cutoff of 435 eV and the PAW files Fe_pv, Ga_d_GW, Li_sv_GW and O. The starting structure and the spin came from an earlier search over sites, shapes and spins, in r²SCAN and HSE06 in our DFT code. HSE06 relaxed it at that spin, aiming at forces under 0.05 eV/Å. Each method was then made self-consistent at that one structure and spin, from HSE06's orbitals. The contact term includes VASP's perturbative term for the core's polarisation at Fe and O, which VASP finds with a GGA's potential in every method. It leaves out the frozen core's polarisation at Ga. No zero-field splitting is given, since this method can't give one for spins on heavier atoms or on separate anions. The calculation is scalar-relativistic, with no spin–orbit coupling, and so has no g shift and no orbital term. It has no vibrations either. Nuclear spins, moments and abundances are from EasySpin's table, after Stone (IAEA INDC(NDS)-0658 and 0650).", "lab_check": "For transition-metal guests' own nuclei, the method missed its check against 28 measured couplings: HSE06's median error in a coupling's size was 39%, with 8 within 30%. DD-PBE0's was 39%, r²SCAN's 51% and PBEsol's 48%. Even the 16 d³ and d⁵ ions of V to Fe, which have little orbital moment, were all too small in size in HSE06, by 30 to 57%. The 5 d⁷ and d⁸ ions of Co, Ni and Cu, whose orbital term is left out, were all too large, by 15 to 216%. For nuclei other than transition-metal guests' own, the method passed its check against 73 measured couplings of 45 centres: HSE06's median error in a coupling's size was 7%, with 65 within 30%. DD-PBE0's was 7%, r²SCAN's 10% and PBEsol's 19%. HSE06's median error in 16 measured quadrupole couplings' sizes was 8%, and 58 of 71 centres had the point group of their source's model. Signs weren't checked, and many of the measured values were read from abstracts or from others' tables. Another 8 measured centres have no finished calculation.", "known_error": "In tests in HSE06 on a few centres, the largest coupling of the atom with the most spin changed by up to 7% in a cell twice as large (5 centres, in SiC, AlN, Si₃N₄ and HfO₂), by up to 3% with a higher cutoff and finer grids (9 centres), and by under 1% when relaxed further (10). In the first two of those tests, weaker couplings changed by up to 11% and 6%. All of those were at the Γ point. For five more centres in smaller cells of InGaZnO₄, In₂O₃ and ZnO, three of them at a mean-value point, the higher cutoff and finer grids changed none by over 4%. In narrower gaps the spin reaches further, and the errors are larger: for Se⁺ in Si, in PBEsol, 512 sites on a mesh changed the nearest Si's coupling by about 20%, and a weaker one by over a factor of two. Each PAW file was tested on a few small radicals or free ions, against all-electron X2C in PySCF in the same functional, with the coupling's operator by our own code. Each isotope below has VASP's error in a for the worst test with s-like spin, and for the worst with pure p or d spin, whose a comes from polarisation alone, where there was such a test. Those errors are percentages of the all-electron HSE06 value, and a positive one lies on the side away from zero. With p or d spin, much of r²SCAN's and PBEsol's difference from HSE06 in a is this error in the core's treatment, so b and the atoms' spins compare the functionals more fairly. The field gradients weren't tested in that way. Quadrupole couplings of B, Zn, Ga, Ge and In may be somewhat off. Searching 61 defects again, with three times the random moves, found a lower state at 7 of their 183 stable charges (4%).", "definitions": "Couplings are for H = S·A·I, with the state's whole spin S, and include the sign of the isotope's magnetic moment. The isotropic part a is the contact term. The axial part b is half of the dipolar principal value of largest size, so an axial tensor has a + 2b along its axis and a − b across it. At g = 2, 28.0 MHz splits a line by 1 mT. Vzz is the electric field gradient's principal value of largest size, and η is |Vxx − Vyy|/|Vzz|. In the methods other than HSE06, b and Vzz are from the principal values whose axes lie nearest to HSE06's. An atom's spin is the net spin, in electrons, of all the space that is nearer to it than to any other atom, so a vacancy's is shared among its neighbours. The parts by angular momentum are those within its PAW sphere, which misses much of a diffuse orbital and can take in some of a neighbour's. Places are in Å from the defect's middle. They and the axes are in the Cartesian frame of the primitive cell below. A small v is a vacancy.", "notes": ["Another state, with S = 7/2, was relaxed too, and in HSE06 lies 0.10 eV above this one.", "In PBEsol a level is partly filled, or a filled one lies above an empty one, so there the state isn't a gapped ground state at this spin.", "Spin lies in the d shell of Fe. Except in high-spin d⁵ and octahedral d³, the missing orbital term can change its couplings by up to a factor of three, or even their sign.", "The quadrupole coupling of Li may be somewhat too large. "], "structure_in_HSE06": {"in_words": "One Fe lies on a 6-fold site of Ga, with 6 O at 1.73 to 2.11 Å. One Li lies on a 4-fold site of Ga, with 4 O at 1.81 to 2.00 Å. Those two atoms are 3.27 Å apart.", "atoms_as_element_x_y_z_spin": ["Fe 1.42 -0.78 0.20 3.56", "Li -1.42 0.78 -0.20 0.00", "O -0.28 -0.81 -0.10 0.12", "O -0.41 2.27 -0.11 0.02", "O -2.86 0.74 0.99 0.00", "O 3.25 -0.79 0.82 -0.04", "O 1.80 -2.28 -0.95 0.07", "O 1.84 0.73 -0.95 0.12", "O -1.83 0.75 -2.16 0.92", "O 1.29 0.71 1.63 0.05", "O 1.28 -2.32 1.64 0.05"]}, "spin_on_all_atoms_by_element": {"HSE06": {"Fe": 3.56, "Ga": 0.02, "Li": 0.0, "O": 1.42}, "DD-PBE0": {"Fe": 3.58, "Ga": 0.02, "Li": 0.0, "O": 1.41}, "r²SCAN": {"Fe": 3.38, "Ga": 0.02, "Li": 0.0, "O": 1.6}, "PBEsol": {"Fe": 3.16, "Ga": 0.04, "Li": 0.0, "O": 1.79}}, "isotopes": {"⁵⁷Fe": {"I": "1/2", "γ/2π_MHz/T": 1.379, "natural_abundance_percent": 2.119, "tests_on_radicals": {"with pure d spin": {"all_electron_a_in_HSE06_MHz": -40.0, "VASP's_error_percent": {"HSE06": -3, "r²SCAN": 23, "PBEsol": 2}}}}, "⁷Li": {"I": "3/2", "γ/2π_MHz/T": 16.548, "Q_barn": -0.04, "natural_abundance_percent": 92.41, "tests_on_radicals": {"with s-like spin": {"all_electron_a_in_HSE06_MHz": 385, "VASP's_error_percent": {"HSE06": -5, "r²SCAN": -7, "PBEsol": -4}}}}, "¹⁷O": {"I": "5/2", "γ/2π_MHz/T": -5.774, "Q_barn": -0.0256, "natural_abundance_percent": 0.038, "tests_on_radicals": {"with s-like spin": {"all_electron_a_in_HSE06_MHz": -275, "VASP's_error_percent": {"HSE06": 3, "r²SCAN": 15, "PBEsol": 6}}, "with pure p spin": {"all_electron_a_in_HSE06_MHz": -58.8, "VASP's_error_percent": {"HSE06": 5, "r²SCAN": 69, "PBEsol": 19}}, "VASP's_error_in_b_in_HSE06_percent": 2}}, "⁶⁹Ga": {"I": "3/2", "γ/2π_MHz/T": 10.248, "Q_barn": 0.171, "natural_abundance_percent": 60.108, "tests_on_radicals": {"with s-like spin": {"all_electron_a_in_HSE06_MHz": 1783, "VASP's_error_percent": {"HSE06": -1, "r²SCAN": -3, "PBEsol": 0}}, "with pure p spin": {"all_electron_a_in_HSE06_MHz": -310, "VASP's_error_percent": {"HSE06": 22, "r²SCAN": 31, "PBEsol": 5}}, "VASP's_error_in_b_in_HSE06_percent": -2}}}, "about_the_shells": "No symmetry was imposed on the runs. The approximate point group has those of the crystal's operations that keep the nearby atoms within 0.07 Å (0.2 Å in a flexible network, if its bonds match), and the main spins and their couplings within 15%, in HSE06 or on a mesh if one was run. Spins and tensors are averaged over it, since the supercell and its k-point often have less symmetry than the defect. Where they split like nuclei by more than that, the group found is too low. A shell is the nuclei of one element that lie about as far from the defect's middle and whose principal values match within about 5% of the largest, by symmetry or by chance. Its values are their mean, and its place, neighbours and axis are those of one of them. Only the defect's own atoms, those with the most spin and the most strongly coupled are given, and none that lies nearly as close to the defect's image in the next cell. The values are for one frozen structure, whose spin can be gathered on fewer atoms than ESR finds. A real centre that hops or tunnels between like distortions shows their average, and one on another of the host's sites may differ.", "approximate_point_group": "C1", "shells": [{"nucleus": "⁵⁷Fe", "count": 1, "role": "the defect's own and the one with the most spin in HSE06", "place_Å": "1.42 -0.78 0.20", "neighbours": "6 O at 1.73 to 2.11 Å", "spin_on_each_atom": {"HSE06": 3.556, "DD-PBE0": 3.575, "r²SCAN": 3.379, "PBEsol": 3.163}, "spin_in_its_sphere_in_HSE06": {"s": 0.013, "p": 0.023, "d": 3.489}, "isotropic_a_MHz": {"HSE06": -14.8, "DD-PBE0": -15.1, "r²SCAN": -11.9, "PBEsol": -12.0}, "core's_part_of_a_in_HSE06_MHz": -24.5, "axial_b_MHz": {"HSE06": -3.35, "DD-PBE0": -3.33, "r²SCAN": -3.53, "PBEsol": -3.76}, "principal_values_in_HSE06_MHz": [-21.5, -12.0, -10.9], "axis_of_b_in_HSE06": "0.98 0.03 0.22"}, {"nucleus": "⁷Li", "count": 1, "role": "the defect's own", "place_Å": "-1.42 0.78 -0.20", "from_the_nearest_atom_with_the_most_spin_Å": 3.27, "neighbours": "4 O at 1.81 to 2.00 Å", "spin_on_each_atom": {"HSE06": 0.0, "DD-PBE0": 0.0, "r²SCAN": 0.0, "PBEsol": 0.002}, "isotropic_a_MHz": {"HSE06": -0.25, "DD-PBE0": -0.27, "PBEsol": -0.13}, "axial_b_MHz": {"HSE06": -0.66, "DD-PBE0": -0.67, "r²SCAN": -0.6, "PBEsol": -0.48}, "principal_values_in_HSE06_MHz": [-1.58, 0.88, -0.06], "axis_of_b_in_HSE06": "0.51 0.86 -0.09", "quadrupole_coupling_eQVzz/h_MHz": {"HSE06": 0.17, "DD-PBE0": 0.17, "r²SCAN": 0.16, "PBEsol": 0.14}}, {"nucleus": "¹⁷O", "count": 1, "place_Å": "-1.83 0.75 -2.16", "from_the_nearest_atom_with_the_most_spin_Å": 4.3, "neighbours": "1 Li at 2.00 Å and 2 Ga at 2.01 to 2.02 Å", "spin_on_each_atom": {"HSE06": 0.925, "DD-PBE0": 0.93, "r²SCAN": 0.85, "PBEsol": 0.664}, "spin_in_its_sphere_in_HSE06": {"s": 0.013, "p": 0.724}, "isotropic_a_MHz": {"HSE06": -9.7, "DD-PBE0": -9.96, "r²SCAN": -19.9, "PBEsol": -4.75}, "core's_part_of_a_in_HSE06_MHz": 23.0, "axial_b_MHz": {"HSE06": -27.0, "DD-PBE0": -27.2, "r²SCAN": -25.1, "PBEsol": -19.1}, "principal_values_in_HSE06_MHz": [-63.7, 17.6, 17.1], "axis_of_b_in_HSE06": "1.00 0.03 0.09", "quadrupole_coupling_eQVzz/h_MHz": {"HSE06": -14.8, "DD-PBE0": -14.9, "r²SCAN": -13.3, "PBEsol": -8.84}, "η_in_HSE06": 0.21}, {"nucleus": "¹⁷O", "count": 1, "place_Å": "-0.28 -0.81 -0.10", "from_the_nearest_atom_with_the_most_spin_Å": 1.73, "neighbours": "1 Fe at 1.73 Å, 1 Ga at 1.87 Å and 1 Li at 1.96 Å", "spin_on_each_atom": {"HSE06": 0.122, "DD-PBE0": 0.113, "r²SCAN": 0.186, "PBEsol": 0.26}, "spin_in_its_sphere_in_HSE06": {"s": 0.004, "p": 0.096}, "isotropic_a_MHz": {"HSE06": -5.73, "DD-PBE0": -5.85, "r²SCAN": -7.63, "PBEsol": -3.9}, "core's_part_of_a_in_HSE06_MHz": 3.58, "axial_b_MHz": {"HSE06": 6.45, "DD-PBE0": 6.54, "r²SCAN": 5.79, "PBEsol": 5.59}, "principal_values_in_HSE06_MHz": [-17.1, -7.26, 7.17], "axis_of_b_in_HSE06": "1.00 -0.05 0.02", "quadrupole_coupling_eQVzz/h_MHz": {"HSE06": -6.85, "DD-PBE0": -6.96, "r²SCAN": -5.95, "PBEsol": -5.0}, "η_in_HSE06": 0.35}, {"nucleus": "¹⁷O", "count": 1, "place_Å": "1.84 0.73 -0.95", "from_the_nearest_atom_with_the_most_spin_Å": 1.94, "neighbours": "2 Ga at 1.83 to 1.98 Å and 1 Fe at 1.94 Å", "spin_on_each_atom": {"HSE06": 0.117, "DD-PBE0": 0.115, "r²SCAN": 0.138, "PBEsol": 0.162}, "spin_in_its_sphere_in_HSE06": {"s": 0.008, "p": 0.092}, "isotropic_a_MHz": {"HSE06": -12.9, "DD-PBE0": -12.9, "r²SCAN": -14.8, "PBEsol": -12.6}, "core's_part_of_a_in_HSE06_MHz": 3.08, "axial_b_MHz": {"HSE06": -1.89, "DD-PBE0": -1.9, "r²SCAN": -1.87, "PBEsol": -1.45}, "principal_values_in_HSE06_MHz": [-16.6, -12.0, -10.0], "axis_of_b_in_HSE06": "0.15 0.83 -0.53", "quadrupole_coupling_eQVzz/h_MHz": {"HSE06": 5.15, "DD-PBE0": 5.15, "r²SCAN": 4.88, "PBEsol": 4.62}, "η_in_HSE06": 0.45}, {"nucleus": "⁶⁹Ga", "count": 1, "place_Å": "-1.56 -0.81 -3.41", "from_the_nearest_atom_with_the_most_spin_Å": 4.68, "neighbours": "6 O at 1.93 to 2.07 Å", "spin_on_each_atom": {"HSE06": -0.007, "DD-PBE0": -0.007, "r²SCAN": -0.008, "PBEsol": -0.006}, "spin_in_its_sphere_in_HSE06": {"s": -0.004, "p": -0.007}, "isotropic_a_MHz": {"HSE06": -13.3, "DD-PBE0": -13.1, "r²SCAN": -13.8, "PBEsol": -14.2}, "axial_b_MHz": {"HSE06": -0.23, "DD-PBE0": -0.23, "r²SCAN": -0.27, "PBEsol": -0.2}, "principal_values_in_HSE06_MHz": [-13.7, -13.2, -12.9], "axis_of_b_in_HSE06": "-0.38 0.75 0.55", "quadrupole_coupling_eQVzz/h_MHz": {"HSE06": 12.6, "DD-PBE0": 12.8, "r²SCAN": 11.5, "PBEsol": 10.4}, "η_in_HSE06": 0.44}, {"nucleus": "⁶⁹Ga", "count": 1, "place_Å": "-1.56 2.34 -3.39", "from_the_nearest_atom_with_the_most_spin_Å": 5.61, "neighbours": "6 O at 1.92 to 2.09 Å", "spin_on_each_atom": {"HSE06": -0.006, "DD-PBE0": -0.006, "r²SCAN": -0.007, "PBEsol": -0.005}, "spin_in_its_sphere_in_HSE06": {"s": -0.004, "p": -0.007}, "isotropic_a_MHz": {"HSE06": -12.4, "DD-PBE0": -12.3, "r²SCAN": -12.5, "PBEsol": -12.3}, "axial_b_MHz": {"HSE06": -0.17, "DD-PBE0": -0.18, "r²SCAN": -0.21, "PBEsol": -0.17}, "principal_values_in_HSE06_MHz": [-12.8, -12.4, -12.2], "axis_of_b_in_HSE06": "0.50 0.68 -0.54", "quadrupole_coupling_eQVzz/h_MHz": {"HSE06": 13.5, "DD-PBE0": 13.7, "r²SCAN": 12.2, "PBEsol": 10.8}, "η_in_HSE06": 0.18}, {"nucleus": "¹⁷O", "count": 1, "place_Å": "1.80 -2.28 -0.95", "from_the_nearest_atom_with_the_most_spin_Å": 1.93, "neighbours": "2 Ga at 1.85 to 1.97 Å and 1 Fe at 1.93 Å", "spin_on_each_atom": {"HSE06": 0.075, "DD-PBE0": 0.072, "r²SCAN": 0.1, "PBEsol": 0.123}, "spin_in_its_sphere_in_HSE06": {"s": 0.006, "p": 0.055}, "isotropic_a_MHz": {"HSE06": -10.4, "DD-PBE0": -10.4, "r²SCAN": -12.3, "PBEsol": -10.6}, "core's_part_of_a_in_HSE06_MHz": 1.85, "axial_b_MHz": {"HSE06": -1.08, "DD-PBE0": -1.08, "r²SCAN": -1.2, "PBEsol": -0.99}, "principal_values_in_HSE06_MHz": [-12.6, -9.88, -8.77], "axis_of_b_in_HSE06": "0.21 0.84 0.51", "quadrupole_coupling_eQVzz/h_MHz": {"HSE06": 5.51, "DD-PBE0": 5.51, "r²SCAN": 5.26, "PBEsol": 5.1}, "η_in_HSE06": 0.4}], "agreement_between_methods": {"about": "Each is against HSE06. The overlap is 1 − Σ|s − s′|/Σ(|s| + |s′|) over all atoms, and is 1 where their spins are the same. The counts and the mean are over the shells above that have a principal value of 5 MHz or more in HSE06, and the mean is of the changes' sizes, in the principal value whose axis lies nearest to that of HSE06's largest. DD-PBE0 has nearly HSE06's share of exact exchange in this host, so their agreement is little test.", "DD-PBE0": {"overlap_of_the_atoms'_spins": 1.0, "shells_with_the_same_sign_of_a": "7 of 7", "same_strongest_shell": true, "mean_change_in_the_largest_principal_value_percent": 1}, "r²SCAN": {"overlap_of_the_atoms'_spins": 0.95, "shells_with_the_same_sign_of_a": "7 of 7", "same_strongest_shell": true, "mean_change_in_the_largest_principal_value_percent": 9}, "PBEsol": {"overlap_of_the_atoms'_spins": 0.87, "shells_with_the_same_sign_of_a": "7 of 7", "same_strongest_shell": true, "mean_change_in_the_largest_principal_value_percent": 9}}, "host_crystal": {"space_group": "C2/m", "primitive_cell_Å": ["0.0000 3.0398 0.0000", "-1.3888 0.0000 5.6410", "6.1283 -1.5199 0.0022"], "supercell_matrix": [[-2, -2, -1], [-4, 1, 0], [1, -1, -2]], "nearest_image_Å": 12.6}, "run_times": ["a rough start in PBEsol or PBEsol+U, an HSE06 relaxation, and the couplings in HSE06 and then in the three other methods, in VASP (170 atoms): 24,132 s on 32 vCPUs (AMD EPYC).", "a rough start in PBEsol or PBEsol+U and an HSE06 relaxation of the other state, in VASP (170 atoms): 3,994 s on 32 vCPUs (Intel Xeon)."]}